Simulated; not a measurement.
{"formula": "MgBeSe2", "space_group": "I-42d", "property": "Raman spectrum", "method": {"name": "harmonic modes at Γ, from force constants, Born charges and Raman tensors by perturbation theory in r²SCAN, with Placzek's formula for a powder's areas at 532 nm and 300 K, off resonance", "program": "The DFT code, with our own scripts for the modes, their symmetries and their areas", "known_error": "In our tests on 40 insulators, half of 110 measured Raman lines were met within 1.4%, and nine in ten within 7%; the line of largest area was the one that is measured strongest in 8 of 10 crystals (whose spectra we took from memory), and no efficiency was set against a measured one."}, "notes": ["Strongest means of largest area. Widths aren't calculated, and a narrow line may stand taller.", "Only a few kinds of bond are examined in naming a mode's motion, so it may also stretch others.", "The remaining notes are on the crystal's structure and ground state.", "The gap in r²SCAN is typically 20 to 30% too narrow, by our tests."], "structure": {"cell": {"a": 5.644, "c": 10.715}, "sites": [["Mg", "4a", 0, 0, 0], ["Be", "4b", 0, 0, 0.5], ["Se", "8d", 0.2962, 0.25, 0.125]], "relaxed_in": "r²SCAN", "starting_structure": "a calculated one from the Alexandria database"}, "values": {"lines_allowed_by_symmetry": 13, "strongest_line_cm-1": 178, "strongest_line_percent_of_area": 43, "strongest_line_efficiency_1e-9_per_cm_per_sr": 100, "total_efficiency_1e-9_per_cm_per_sr": 230, "lines": [{"frequency_cm-1": 100, "symmetry": "E", "area_percent_of_strongest": 4, "kinetic_energy_and_motion": "Se 81%, Mg 18%"}, {"frequency_cm-1": 137, "symmetry": "B2", "area_percent_of_strongest": 24, "kinetic_energy_and_motion": "Se 75%, Mg 20%"}, {"frequency_cm-1": 141, "symmetry": "B1", "area_percent_of_strongest": 2, "kinetic_energy_and_motion": "Se 72%, Mg 24%"}, {"frequency_cm-1": 148, "symmetry": "E", "area_percent_of_strongest": 1, "kinetic_energy_and_motion": "Se 91%"}, {"frequency_cm-1": 178, "symmetry": "A1", "area_percent_of_strongest": 100, "kinetic_energy_and_motion": "Se 100%"}, {"frequency_cm-1": 263, "symmetry": "B2", "area_percent_of_strongest": 14, "kinetic_energy_and_motion": "Mg 67%, Se 33%"}, {"frequency_cm-1": 282, "symmetry": "B1", "area_percent_of_strongest": 1, "kinetic_energy_and_motion": "Mg 71%, Se 27%"}, {"frequency_cm-1": 289, "symmetry": "E", "area_percent_of_strongest": 4, "kinetic_energy_and_motion": "Mg 81%, Se 19%"}, {"frequency_cm-1": 292, "symmetry": "E", "area_percent_of_strongest": 13, "kinetic_energy_and_motion": "Mg 82%, Se 18%"}, {"frequency_cm-1": 418, "symmetry": "E", "area_percent_of_strongest": 14, "kinetic_energy_and_motion": "Be 93%; stretches Be–Se"}, {"frequency_cm-1": 422, "symmetry": "B2", "area_percent_of_strongest": 12, "kinetic_energy_and_motion": "Be 90%; stretches Be–Se"}, {"frequency_cm-1": 471, "symmetry": "E", "area_percent_of_strongest": 41, "kinetic_energy_and_motion": "Be 96%; stretches Be–Se"}, {"frequency_cm-1": 498, "symmetry": "B1", "area_percent_of_strongest": 2, "kinetic_energy_and_motion": "Be 94%; stretches Be–Se"}], "optical_modes_by_where_symmetry_allows_them": {"Raman": "A1 + 3B1", "Raman and infrared": "3B2 + 6E", "neither Raman nor infrared": "2A2"}, "mean_electronic_permittivity": 4.94}, "ground_state": {"method": "r²SCAN", "program": "dft", "energy_above_hull_meV_per_atom": 44, "magnetic_order": "none"}, "notes_on_the_results": {"notes": ["In the vibration at 178 cm⁻¹, with the largest move of an atom taken as 0.1 Å, the first-order changes of length include +0.05 Å for Be–Se (2.26 Å long) and −0.07 Å for Mg–Se (2.57 Å long).", "Polar modes are given at their transverse frequencies, with only the Raman area that is scattered within about 15 cm⁻¹ of those. Their longitudinal and oblique waves scatter at other frequencies, up to 510 cm⁻¹, and are left out of the lines, the total and the shares.", "A separate calculation of its harmonic spectrum, by frozen waves, found no imaginary mode at its own wavevectors."]}, "run_times": {"this_property": ["r²SCAN DFPT Γ-point phonons, permittivity and Born charges with their ground state (8 atoms, 75 k-points, further k-points of its own for the field's response): 20 s on 16 vCPUs (AMD EPYC).", "r²SCAN DFPT Raman tensors and χ⁽²⁾ with their ground state (8 atoms, 3×3×3 k-mesh, 5×5×5 k-mesh for the density and further k-points of its own for the field's response): 41 s on 16 vCPUs (AMD EPYC).", "Together these used 16 vCPU-minutes."]}}